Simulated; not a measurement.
{"formula": "La2Ni2Rh", "space_group": "Immm", "property": "relaxed structure and formation energy", "method": {"name": "r²SCAN", "program": "dft", "known_error": "On alloys and other crystals with few anions or none in our tests, it missed measured formation enthalpies by 0.05 eV per atom and volumes by 1.5% on average. Its competing phases and elements may have used any of our builds. Put on one zero, their energies agreed within 0.13 meV per atom in nine of ten, but about one magnetic run in fifty ended in another state."}, "notes": ["A learned potential took the relaxation's first steps, and DFT finished it. No distortion of lower symmetry was looked for, except any that an order of spins or orbitals brings, so the crystal may be unstable against one.", "The hull is built from a list of measured and predicted phases of these elements, in the same method. Most of those were relaxed by a learned potential and then loosely by DFT, which in a few left the potential's cell as it was.", "In our tests the cohesive energies of 22 transition metals missed by 0.4 eV per atom on average, and a compound carries its elements' errors in proportion.", "The states at the Fermi level are averaged over about 0.1 eV.", "The formation energy is relative to double hcp La, ferromagnetic fcc Ni and fcc Rh.", "Our list of phases has no other structure of this formula, so none was compared."], "caution": "Some of these results are doubtful; see the notes after them.", "structure": {"cell": {"a": 4.661, "b": 4.921, "c": 8.523}, "sites": [["La", "4i", 0, 0, 0.3058], ["Ni", "4g", 0, 0.2452, 0], ["Rh", "2b", 0, 0.5, 0.5]], "relaxed_in": "r²SCAN", "before_relaxation": {"source": "a calculated one from the Alexandria database", "space_group": "Immm", "cell": {"a": 4.669, "b": 4.985, "c": 8.572}, "sites": [["La", "4i", 0, 0, 0.3043], ["Ni", "4g", 0, 0.2492, 0], ["Rh", "2b", 0, 0.5, 0.5]]}}, "values": {"formation_energy_eV_per_atom": -0.441, "energy_above_hull_meV_per_atom": 51, "cohesive_energy_eV_per_atom": 4.96, "band_gap_eV": 0.0, "states_at_fermi_level_per_eV_per_atom": 0.85, "unenhanced_sommerfeld_coefficient_mJ_per_K2_per_mol_of_atoms": 1.99, "density_g_per_cm3": 8.46, "volume_Å3_per_atom": 19.55, "magnetic_order": "none", "dimensions_of_bonding": 3, "is_polar": false, "nearest_neighbours_Å": {"Ni–Ni": 2.41, "Ni–Rh": 2.62, "La–Ni": 2.87}, "neighbours": {"La": "6 Ni (2 at 2.87 and 4 at 3.12 Å), 4 Rh (2 at 2.97 and 2 at 3.50 Å) and 5 La (1 at 3.31 and 4 at 3.52 Å)", "Ni": "2 Ni at 2.41 and 2.51 Å, 2 Rh at 2.62 Å and 6 La (2 at 2.87 and 4 at 3.12 Å)", "Rh": "4 Ni at 2.62 Å and 8 La (4 at 2.97 and 4 at 3.50 Å) [distorted icosahedron]"}, "lowest_mixture_of_other_formulas": [{"formula": "La7Ni16", "space_group": "I-42m", "share_of_atoms": 0.575, "formation_energy_eV_per_atom": -0.278, "structure_is_from": "the Materials Project"}, {"formula": "LaRh", "space_group": "P6_3/mmc", "share_of_atoms": 0.25, "formation_energy_eV_per_atom": -0.812, "structure_is_from": "Alexandria"}, {"formula": "La4Rh3", "space_group": "I-43d", "share_of_atoms": 0.175, "formation_energy_eV_per_atom": -0.736, "structure_is_from": "the Materials Project"}], "energy_above_that_mixture_meV_per_atom": 51}, "notes_on_the_results": {"notes": ["In a separate calculation of its elastic constants at 0 K, a strain lowered the structure's energy, so it came out mechanically unstable. These values are for it undistorted.", "The relaxed crystal is itself among the listed phases, one from Alexandria.", "No lower state came from starting with parallel or opposed spins."]}, "run_times": {"relaxation_and_ground_state": ["The learned potential PET-OMat, first guess at the structure, which DFT may not use (5 atoms): 11 s on 4 vCPUs (AMD EPYC).", "r²SCAN single point, 18 runs: from 6 s (5 atoms, 384 k-points, light settings) to 73 s (10 atoms, 160 k-points, spin-polarised, light settings) on 4 vCPUs, summing to 6.4 min.", "r²SCAN relaxation (5 atoms, 432 k-points, 6 steps): 9 s on 4 vCPUs (AMD EPYC 9R45).", "r²SCAN single point with band energies (5 atoms, 576 k-points, bands at 331 k-points): 18 s on 4 vCPUs (Intel Xeon 6975P-C).", "Together these used 28 vCPU-minutes."]}}